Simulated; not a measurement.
{"pair": "He–Li", "atomic_numbers": [2, 3], "series": ["Short-range repulsion between He and another atom", "Short-range repulsion between Li and another atom"], "about": "The energy of two neutral atoms as they're pushed together, over that of the separate atoms in the same method. It sets how an ion scatters and slows in plasma etching, sputtering and implantation. Each value is that of the lowest electronic state found with the nuclei at rest. A real collision can be too fast to stay in that state, and can eject electrons, and in a solid the neighbours change the last few eV.", "method": "All-electron calculations in PySCF, spin-unrestricted, with scalar relativity (spin-free X2C), Gaussian nuclei, density fitting and no spin–orbit coupling. The basis is Dyall's uncontracted all-electron triple-zeta one, to which we added even-tempered diffuse functions, and d and f functions in its gaps. It has no counterpoise correction. Of the functionals, r²SCAN is the main one, and only ωB97M-V has a term for dispersion.", "search": "At each distance r²SCAN searched the spins and the numbers of filled σ, π, δ and φ orbitals, in the like double-zeta basis, with real orbitals and the symmetry C2v. It moved one electron at a time, tried the neighbouring distances' configurations and orbitals, and tried opposite spins on the two atoms. The other methods ranked up to twelve of its configurations within 2 eV of its lowest, in that basis. Its own lowest few and each of theirs were then run in the triple-zeta basis, where each method gives its lowest. They all start from r²SCAN's orbitals, so they can miss a state that it puts higher or lacks, as where Hartree–Fock would part the two spins further, or slide into another of the same symmetry. No solution's stability was tested, so one may be a saddle point, and too high. For each free atom, up to eight within 2 eV were run in every method. A d-block atom was also run from every high-spin filling of its s and d orbitals, and of their hybrids. Under about 100 eV, Hartree–Fock then made a like search of its own for the pair, and gives the lower of its two results. MP2 and CCSD(T) weren't run on that search's states.", "correlated_methods": "CCSD(T) is unrestricted MP2 in the triple-zeta basis, plus the difference between CCSD(T) and MP2 in the double-zeta one, without its highest empty orbitals. For the pair it's the lowest over the configurations that are lowest in r²SCAN, ωB97M-V or MP2. A run with an amplitude over 0.6 has broken down, and isn't counted, for the pair or for an atom. CCSD(T) also needs the same Hartree–Fock determinant in both bases. So under 100 eV it isn't given where a jump in the difference between their MP2 correlation energies suggests otherwise, as at about 0.2% of points. MP2 and CCSD(T) correlate all 5 electrons.", "formulas": "ZBL, Kr–C and Molière aren't calculations of this pair. They're the general screened Coulomb formulas that simulators of sputtering and implantation use, with the last two on Firsov's screening length, as in SDTrimSP's manual (Mutzke et al., report IPP 2019-02).", "numerical_checks": "A sample of 89 pairs was searched again, about twice as widely. Atoms with open d shells are the hardest to search, and there is one such atom in 39 of those pairs, and two in 14. Of the sample's 1845 distances, the second search was over 0.05 eV lower at 5 (at worst by 0.08 eV, for Mg–La at 2.2 Å, or 4% of its energy of 2.11 eV), and the first at 4 (at worst by 0.12 eV, for Br–Zr at 2 Å, or 7.1% of its energy of -1.67 eV). At 24 test geometries of 12 pairs, a much finer grid, exact integrals on the same density, and dropping fewer nearly dependent functions each moved r²SCAN's repulsion by at most 0.004 eV, and at most 0.7%.", "lab_check": "This sort of pair hasn't been checked against measurements, which we have only for pairs of noble gases. Pairs of noble gases missed our check against 26 curves of 14 pairs, which were fitted to the scattering of fast beams between 1954 and 1974, and mostly come from one review (Leonas, Sov. Phys. Usp. 15, 266 (1973)). At the middles of those curves, from 0.4 to 78 eV, r²SCAN's closest approach is off by a mean 5.4% (the mark was 5%, the signed mean is +3.7% and the worst 13%), CCSD(T)'s by 5.4% and the ZBL formula's by 9.7%. In its changes between pairs, of a mean 0.61 Å, r²SCAN is off by 21% (the mark was a third), with the right sign in 219 of the 222 over 0.1 Å.", "free_atoms_in_r²SCAN": {"He": {"spin": 0, "highest_filled_level_eV": -16.54}, "Li": {"spin": 1, "highest_filled_level_eV": -3.26}}, "energies_eV": [{"distance_Å": 0.05, "r²SCAN": 1367.5, "LDA": 1369.1, "PBE0": 1367.4, "ωB97M-V": 1366.8, "Hartree–Fock": 1367.8, "MP2": 1367.3, "CCSD(T)": 1367.0, "ZBL": 1305.2, "Kr–C": 1390.4, "Molière": 1330.2}, {"distance_Å": 0.07, "r²SCAN": 891.7, "LDA": 892.9, "PBE0": 891.5, "ωB97M-V": 890.9, "Hartree–Fock": 891.9, "MP2": 891.5, "CCSD(T)": 891.1, "ZBL": 844.8, "Kr–C": 915.9, "Molière": 872.3}, {"distance_Å": 0.1, "r²SCAN": 548.9, "LDA": 549.8, "PBE0": 548.8, "ωB97M-V": 548.2, "Hartree–Fock": 549.2, "MP2": 548.8, "CCSD(T)": 548.3, "ZBL": 515.6, "Kr–C": 571.2, "Molière": 543.2}, {"distance_Å": 0.125, "r²SCAN": 398.2, "LDA": 398.7, "PBE0": 398.1, "ωB97M-V": 397.5, "Hartree–Fock": 398.5, "MP2": 398.1, "CCSD(T)": 397.6, "ZBL": 371.0, "Kr–C": 417.2, "Molière": 397.1}, {"distance_Å": 0.15, "r²SCAN": 303.6, "LDA": 303.7, "PBE0": 303.4, "ωB97M-V": 303.0, "Hartree–Fock": 304.0, "MP2": 303.5, "CCSD(T)": 303.0, "ZBL": 279.6, "Kr–C": 318.7, "Molière": 303.8}, {"distance_Å": 0.2, "r²SCAN": 195.6, "LDA": 195.2, "PBE0": 195.5, "ωB97M-V": 195.1, "Hartree–Fock": 196.2, "MP2": 195.7, "CCSD(T)": 195.2, "ZBL": 173.7, "Kr–C": 203.1, "Molière": 194.1}, {"distance_Å": 0.25, "r²SCAN": 137.5, "LDA": 136.7, "PBE0": 137.5, "ωB97M-V": 137.2, "Hartree–Fock": 138.7, "MP2": 138.1, "CCSD(T)": 137.8, "ZBL": 116.6, "Kr–C": 139.8, "Molière": 133.9}, {"distance_Å": 0.3, "r²SCAN": 101.5, "LDA": 100.6, "PBE0": 101.6, "ωB97M-V": 101.4, "Hartree–Fock": 103.0, "MP2": 102.3, "CCSD(T)": 102.2, "ZBL": 82.3, "Kr–C": 101.3, "Molière": 97.16}, {"distance_Å": 0.35, "r²SCAN": 77.27, "LDA": 76.34, "PBE0": 77.32, "ωB97M-V": 77.18, "Hartree–Fock": 78.76, "MP2": 78.03, "CCSD(T)": 77.94, "ZBL": 60.18, "Kr–C": 76.11, "Molière": 73.21}, {"distance_Å": 0.4, "r²SCAN": 59.83, "LDA": 58.93, "PBE0": 59.83, "ωB97M-V": 59.74, "Hartree–Fock": 61.11, "MP2": 60.45, "CCSD(T)": 60.39, "ZBL": 45.21, "Kr–C": 58.78, "Molière": 56.78}, {"distance_Å": 0.45, "r²SCAN": 46.73, "LDA": 45.89, "PBE0": 46.68, "ωB97M-V": 46.61, "Hartree–Fock": 47.75, "MP2": 47.17, "CCSD(T)": 47.13, "ZBL": 34.7, "Kr–C": 46.36, "Molière": 45.08}, {"distance_Å": 0.5, "r²SCAN": 36.65, "LDA": 35.89, "PBE0": 36.55, "ωB97M-V": 36.51, "Hartree–Fock": 37.43, "MP2": 36.93, "CCSD(T)": 36.9, "ZBL": 27.11, "Kr–C": 37.19, "Molière": 36.49}, {"distance_Å": 0.6, "r²SCAN": 22.66, "LDA": 22.06, "PBE0": 22.52, "ωB97M-V": 22.51, "Hartree–Fock": 23.08, "MP2": 22.72, "CCSD(T)": 22.71, "ZBL": 17.26, "Kr–C": 24.89, "Molière": 25.01}, {"distance_Å": 0.7, "r²SCAN": 14.04, "LDA": 13.57, "PBE0": 13.91, "ωB97M-V": 13.93, "Hartree–Fock": 14.27, "MP2": 14.01, "CCSD(T)": 14.0, "ZBL": 11.49, "Kr–C": 17.33, "Molière": 17.95}, {"distance_Å": 0.8, "r²SCAN": 8.736, "LDA": 8.356, "PBE0": 8.621, "ωB97M-V": 8.654, "Hartree–Fock": 8.852, "MP2": 8.659, "CCSD(T)": 8.661, "ZBL": 7.925, "Kr–C": 12.43, "Molière": 13.31}, {"distance_Å": 0.9, "r²SCAN": 5.467, "LDA": 5.152, "PBE0": 5.369, "ωB97M-V": 5.414, "Hartree–Fock": 5.524, "MP2": 5.382, "CCSD(T)": 5.385, "ZBL": 5.619, "Kr–C": 9.125, "Molière": 10.12}, {"distance_Å": 1.0, "r²SCAN": 3.457, "LDA": 3.194, "PBE0": 3.376, "ωB97M-V": 3.429, "Hartree–Fock": 3.485, "MP2": 3.38, "CCSD(T)": 3.382, "ZBL": 4.075, "Kr–C": 6.83, "Molière": 7.841}, {"distance_Å": 1.1, "r²SCAN": 2.225, "LDA": 2.003, "PBE0": 2.159, "ωB97M-V": 2.217, "Hartree–Fock": 2.24, "MP2": 2.161, "CCSD(T)": 2.162, "ZBL": 3.011, "Kr–C": 5.196, "Molière": 6.16}, {"distance_Å": 1.2, "r²SCAN": 1.47, "LDA": 1.283, "PBE0": 1.417, "ωB97M-V": 1.479, "Hartree–Fock": 1.482, "MP2": 1.421, "CCSD(T)": 1.421, "ZBL": 2.259, "Kr–C": 4.009, "Molière": 4.894}, {"distance_Å": 1.3, "r²SCAN": 1.008, "LDA": 0.851, "PBE0": 0.966, "ωB97M-V": 1.03, "Hartree–Fock": 1.022, "MP2": 0.974, "CCSD(T)": 0.973, "ZBL": 1.717, "Kr–C": 3.131, "Molière": 3.923}, {"distance_Å": 1.4, "r²SCAN": 0.724, "LDA": 0.592, "PBE0": 0.691, "ωB97M-V": 0.756, "Hartree–Fock": 0.742, "MP2": 0.703, "CCSD(T)": 0.701, "ZBL": 1.32, "Kr–C": 2.472, "Molière": 3.167}, {"distance_Å": 1.5, "r²SCAN": 0.548, "LDA": 0.436, "PBE0": 0.522, "ωB97M-V": 0.587, "Hartree–Fock": 0.571, "MP2": 0.539, "CCSD(T)": 0.536, "ZBL": 1.024, "Kr–C": 1.97, "Molière": 2.572}, {"distance_Å": 1.6, "r²SCAN": 0.437, "LDA": 0.341, "PBE0": 0.416, "ωB97M-V": 0.479, "Hartree–Fock": 0.464, "MP2": 0.436, "CCSD(T)": 0.433, "ZBL": 0.802, "Kr–C": 1.583, "Molière": 2.099}, {"distance_Å": 1.8, "r²SCAN": 0.312, "LDA": 0.237, "PBE0": 0.298, "ωB97M-V": 0.357, "Hartree–Fock": 0.346, "MP2": 0.324, "CCSD(T)": 0.319, "ZBL": 0.503, "Kr–C": 1.044, "Molière": 1.415}, {"distance_Å": 2.0, "r²SCAN": 0.244, "LDA": 0.179, "PBE0": 0.231, "ωB97M-V": 0.282, "Hartree–Fock": 0.279, "MP2": 0.259, "CCSD(T)": 0.255, "ZBL": 0.323, "Kr–C": 0.705, "Molière": 0.967}, {"distance_Å": 2.2, "r²SCAN": 0.194, "LDA": 0.135, "PBE0": 0.182, "ωB97M-V": 0.224, "Hartree–Fock": 0.227, "MP2": 0.21, "CCSD(T)": 0.205, "ZBL": 0.213, "Kr–C": 0.485, "Molière": 0.668}, {"distance_Å": 2.4, "r²SCAN": 0.152, "LDA": 0.098, "PBE0": 0.14, "ωB97M-V": 0.173, "Hartree–Fock": 0.182, "MP2": 0.166, "CCSD(T)": 0.162, "ZBL": 0.143, "Kr–C": 0.339, "Molière": 0.465}, {"distance_Å": 2.6, "r²SCAN": 0.115, "LDA": 0.068, "PBE0": 0.105, "ωB97M-V": 0.132, "Hartree–Fock": 0.142, "MP2": 0.127, "CCSD(T)": 0.124, "ZBL": 0.098, "Kr–C": 0.239, "Molière": 0.326}, {"distance_Å": 2.8, "r²SCAN": 0.083, "LDA": 0.044, "PBE0": 0.076, "ωB97M-V": 0.099, "Hartree–Fock": 0.108, "MP2": 0.095, "CCSD(T)": 0.092, "ZBL": 0.068, "Kr–C": 0.17, "Molière": 0.23}, {"distance_Å": 3.0, "r²SCAN": 0.059, "LDA": 0.027, "PBE0": 0.054, "ωB97M-V": 0.073, "Hartree–Fock": 0.08, "MP2": 0.069, "CCSD(T)": 0.067, "ZBL": 0.048, "Kr–C": 0.122, "Molière": 0.163}], "closest_approach": {"about": "The turning point of a head-on collision with that energy in the centre-of-mass frame, by interpolating each method's energies.", "values": [{"energy_eV": 1, "distance_Å": {"r²SCAN": 1.302, "LDA": 1.259, "PBE0": 1.29, "ωB97M-V": 1.309, "Hartree–Fock": 1.306, "MP2": 1.293, "CCSD(T)": 1.292, "ZBL": 1.51, "Kr–C": 1.821, "Molière": 1.982}, "formulas'_errors_in_%_of_r²SCAN's_distance": {"ZBL": 15.9, "Kr–C": 39.9, "Molière": 52.2}, "of_the_methods_but_Hartree–Fock": {"spread_in_%_of_r²SCAN's_distance": 3.8, "against_ZBL": "all stop the atoms closer together"}}, {"energy_eV": 3, "distance_Å": {"r²SCAN": 1.032, "LDA": 1.013, "PBE0": 1.026, "ωB97M-V": 1.03, "Hartree–Fock": 1.033, "MP2": 1.026, "CCSD(T)": 1.026, "ZBL": 1.101, "Kr–C": 1.318, "Molière": 1.426}, "formulas'_errors_in_%_of_r²SCAN's_distance": {"ZBL": 6.7, "Kr–C": 27.7, "Molière": 38.2}, "of_the_methods_but_Hartree–Fock": {"spread_in_%_of_r²SCAN's_distance": 1.8, "against_ZBL": "all stop the atoms closer together"}}, {"energy_eV": 10, "distance_Å": {"r²SCAN": 0.771, "LDA": 0.763, "PBE0": 0.769, "ωB97M-V": 0.769, "Hartree–Fock": 0.774, "MP2": 0.77, "CCSD(T)": 0.77, "ZBL": 0.736, "Kr–C": 0.87, "Molière": 0.905}, "formulas'_errors_in_%_of_r²SCAN's_distance": {"ZBL": -4.5, "Kr–C": 12.7, "Molière": 17.3}, "of_the_methods_but_Hartree–Fock": {"spread_in_%_of_r²SCAN's_distance": 1.1, "against_ZBL": "all stop the atoms farther apart"}}, {"energy_eV": 30, "distance_Å": {"r²SCAN": 0.541, "LDA": 0.537, "PBE0": 0.54, "ωB97M-V": 0.54, "Hartree–Fock": 0.545, "MP2": 0.542, "CCSD(T)": 0.542, "ZBL": 0.4791, "Kr–C": 0.552, "Molière": 0.55}, "formulas'_errors_in_%_of_r²SCAN's_distance": {"ZBL": -11.5, "Kr–C": 2.0, "Molière": 1.6}, "of_the_methods_but_Hartree–Fock": {"spread_in_%_of_r²SCAN's_distance": 1.1, "against_ZBL": "all stop the atoms farther apart"}}, {"energy_eV": 100, "distance_Å": {"r²SCAN": 0.3026, "LDA": 0.301, "PBE0": 0.3027, "ωB97M-V": 0.3024, "Hartree–Fock": 0.3053, "MP2": 0.304, "CCSD(T)": 0.3038, "ZBL": 0.2713, "Kr–C": 0.3021, "Molière": 0.2952}, "formulas'_errors_in_%_of_r²SCAN's_distance": {"ZBL": -10.3, "Kr–C": -0.2, "Molière": -2.4}, "of_the_methods_but_Hartree–Fock": {"spread_in_%_of_r²SCAN's_distance": 1.0, "against_ZBL": "all stop the atoms farther apart"}}, {"energy_eV": 300, "distance_Å": {"r²SCAN": 0.1512, "LDA": 0.1512, "PBE0": 0.1511, "ωB97M-V": 0.151, "Hartree–Fock": 0.1513, "MP2": 0.1512, "CCSD(T)": 0.151, "ZBL": 0.1434, "Kr–C": 0.1561, "Molière": 0.1513}, "formulas'_errors_in_%_of_r²SCAN's_distance": {"ZBL": -5.1, "Kr–C": 3.2, "Molière": 0.0}, "of_the_methods_but_Hartree–Fock": {"spread_in_%_of_r²SCAN's_distance": 0.2, "against_ZBL": "all stop the atoms farther apart"}}, {"energy_eV": 1000, "distance_Å": {"r²SCAN": 0.0641, "LDA": 0.0642, "PBE0": 0.0641, "ωB97M-V": 0.0641, "Hartree–Fock": 0.0641, "MP2": 0.0641, "CCSD(T)": 0.0641, "ZBL": 0.0616, "Kr–C": 0.0653, "Molière": 0.0629}, "formulas'_errors_in_%_of_r²SCAN's_distance": {"ZBL": -3.9, "Kr–C": 1.9, "Molière": -1.9}, "of_the_methods_but_Hartree–Fock": {"spread_in_%_of_r²SCAN's_distance": 0.2, "against_ZBL": "all stop the atoms farther apart"}}]}, "momentum_transfer_cross_section": {"about": "The classical scattering integral of 1 − cos θ over the impact area, at that energy in the centre-of-mass frame, by our own quadrature. A calculated curve counts only where it's positive, so the pair's attraction is left out. The nuclear stopping is the energy that the moving atom loses to one at rest, integrated over the impact area, and so is that area times half its loss in a head-on collision. It's for the elements' mean masses, and leaves out electronic stopping.", "values": [{"energy_eV": 100, "area_Å²": {"r²SCAN": 0.463, "LDA": 0.456, "PBE0": 0.463, "ωB97M-V": 0.462, "Hartree–Fock": 0.472, "MP2": 0.467, "CCSD(T)": 0.466, "ZBL": 0.359, "Kr–C": 0.461, "Molière": 0.449}, "formulas'_errors_in_%_of_r²SCAN's_area": {"ZBL": -22.4, "Kr–C": -0.4, "Molière": -3.0}, "nuclear_stopping": {"He on Li": {"energy_in_the_laboratory_eV": 158, "eV_Å²": {"r²SCAN": 33.9, "ZBL": 26.3}}, "Li on He": {"energy_in_the_laboratory_eV": 273, "eV_Å²": {"r²SCAN": 58.7, "ZBL": 45.5}}}}, {"energy_eV": 300, "area_Å²": {"r²SCAN": 0.137, "LDA": 0.137, "PBE0": 0.137, "ωB97M-V": 0.137, "Hartree–Fock": 0.139, "MP2": 0.138, "CCSD(T)": 0.138, "ZBL": 0.115, "Kr–C": 0.141, "Molière": 0.134}, "formulas'_errors_in_%_of_r²SCAN's_area": {"ZBL": -16.2, "Kr–C": 2.3, "Molière": -2.6}, "nuclear_stopping": {"He on Li": {"energy_in_the_laboratory_eV": 473, "eV_Å²": {"r²SCAN": 30.2, "ZBL": 25.3}}, "Li on He": {"energy_in_the_laboratory_eV": 820, "eV_Å²": {"r²SCAN": 52.3, "ZBL": 43.8}}}}, {"energy_eV": 1000, "area_Å²": {"r²SCAN": 0.029, "LDA": 0.029, "PBE0": 0.029, "ωB97M-V": 0.029, "Hartree–Fock": 0.0292, "MP2": 0.0291, "CCSD(T)": 0.029, "ZBL": 0.0259, "Kr–C": 0.0303, "Molière": 0.0284}, "formulas'_errors_in_%_of_r²SCAN's_area": {"ZBL": -10.7, "Kr–C": 4.4, "Molière": -2.3}, "nuclear_stopping": {"He on Li": {"energy_in_the_laboratory_eV": 1577, "eV_Å²": {"r²SCAN": 21.2, "ZBL": 19.0}}, "Li on He": {"energy_in_the_laboratory_eV": 2734, "eV_Å²": {"r²SCAN": 36.8, "ZBL": 32.9}}}}]}, "electronic_states": {"about": "In r²SCAN. The screening is the energy as a share of the bare nuclei's repulsion. The spin is the excess of electrons with one spin over those with the other, or 2S. Where S² is well over S(S + 1), the determinant mixes several spin states, and its spin needn't be the true ground state's. Other methods' spins are given where their lowest configuration's differs. A dipole is positive if the second atom's end is. The next configuration's energy is over the lowest's, and is given only where one that was run lies within 1 eV. It has to differ in its numbers of σ, π, δ or φ electrons, or of doubly filled orbitals.", "values": [{"distance_Å": 0.05, "screening": 0.791, "electrons": "5 σ", "spin": 1, "S²": 0.76, "highest_filled_level_eV": -4.9, "dipole_D": 0.0, "next_configuration_eV": 0.15, "starts_tried": 6}, {"distance_Å": 0.07, "screening": 0.722, "electrons": "5 σ", "spin": 1, "S²": 0.76, "highest_filled_level_eV": -5.15, "dipole_D": 0.01, "next_configuration_eV": 0.31, "starts_tried": 7}, {"distance_Å": 0.1, "screening": 0.635, "electrons": "5 σ", "spin": 1, "S²": 0.76, "highest_filled_level_eV": -5.66, "dipole_D": 0.03, "next_configuration_eV": 0.69, "starts_tried": 7}, {"distance_Å": 0.125, "screening": 0.576, "electrons": "5 σ", "spin": 1, "S²": 0.76, "highest_filled_level_eV": -6.2, "dipole_D": 0.09, "starts_tried": 7}, {"distance_Å": 0.15, "screening": 0.527, "electrons": "5 σ", "spin": 1, "S²": 0.76, "highest_filled_level_eV": -6.84, "dipole_D": 0.22, "starts_tried": 8}, {"distance_Å": 0.2, "screening": 0.453, "electrons": "5 σ", "spin": 1, "S²": 0.76, "highest_filled_level_eV": -6.34, "dipole_D": 1.09, "next_configuration_eV": 0.73, "starts_tried": 8}, {"distance_Å": 0.25, "screening": 0.398, "electrons": "5 σ", "spin": 1, "S²": 0.75, "highest_filled_level_eV": -5.87, "dipole_D": 1.21, "starts_tried": 7}, {"distance_Å": 0.3, "screening": 0.352, "electrons": "5 σ", "spin": 1, "S²": 0.75, "highest_filled_level_eV": -5.14, "dipole_D": 0.33, "starts_tried": 6}, {"distance_Å": 0.35, "screening": 0.313, "electrons": "5 σ", "spin": 1, "S²": 0.75, "highest_filled_level_eV": -4.53, "dipole_D": -0.15, "starts_tried": 6}, {"distance_Å": 0.4, "screening": 0.277, "electrons": "5 σ", "spin": 1, "S²": 0.75, "highest_filled_level_eV": -4.1, "dipole_D": -0.53, "starts_tried": 6}, {"distance_Å": 0.45, "screening": 0.243, "electrons": "5 σ", "spin": 1, "S²": 0.75, "highest_filled_level_eV": -3.8, "dipole_D": -0.88, "starts_tried": 6}, {"distance_Å": 0.5, "screening": 0.212, "electrons": "5 σ", "spin": 1, "S²": 0.75, "highest_filled_level_eV": -3.57, "dipole_D": -1.19, "starts_tried": 6}, {"distance_Å": 0.6, "screening": 0.157, "electrons": "5 σ", "spin": 1, "S²": 0.75, "highest_filled_level_eV": -3.28, "dipole_D": -1.71, "starts_tried": 6}, {"distance_Å": 0.7, "screening": 0.114, "electrons": "5 σ", "spin": 1, "S²": 0.75, "highest_filled_level_eV": -3.11, "dipole_D": -2.13, "starts_tried": 6}, {"distance_Å": 0.8, "screening": 0.0809, "electrons": "5 σ", "spin": 1, "S²": 0.75, "highest_filled_level_eV": -2.99, "dipole_D": -2.48, "starts_tried": 6}, {"distance_Å": 0.9, "screening": 0.0569, "electrons": "5 σ", "spin": 1, "S²": 0.75, "highest_filled_level_eV": -2.9, "dipole_D": -2.77, "starts_tried": 6}, {"distance_Å": 1.0, "screening": 0.04, "electrons": "5 σ", "spin": 1, "S²": 0.75, "highest_filled_level_eV": -2.84, "dipole_D": -3.0, "starts_tried": 6}, {"distance_Å": 1.1, "screening": 0.0283, "electrons": "5 σ", "spin": 1, "S²": 0.75, "highest_filled_level_eV": -2.8, "dipole_D": -3.17, "starts_tried": 6}, {"distance_Å": 1.2, "screening": 0.0204, "electrons": "5 σ", "spin": 1, "S²": 0.75, "highest_filled_level_eV": -2.78, "dipole_D": -3.28, "starts_tried": 6}, {"distance_Å": 1.3, "screening": 0.0152, "electrons": "5 σ", "spin": 1, "S²": 0.75, "highest_filled_level_eV": -2.77, "dipole_D": -3.33, "starts_tried": 6}, {"distance_Å": 1.4, "screening": 0.0117, "electrons": "5 σ", "spin": 1, "S²": 0.75, "highest_filled_level_eV": -2.77, "dipole_D": -3.32, "starts_tried": 6}, {"distance_Å": 1.5, "screening": 0.00952, "electrons": "5 σ", "spin": 1, "S²": 0.75, "highest_filled_level_eV": -2.78, "dipole_D": -3.27, "starts_tried": 6}, {"distance_Å": 1.6, "screening": 0.00808, "electrons": "5 σ", "spin": 1, "S²": 0.75, "highest_filled_level_eV": -2.8, "dipole_D": -3.18, "starts_tried": 6}, {"distance_Å": 1.8, "screening": 0.00651, "electrons": "5 σ", "spin": 1, "S²": 0.75, "highest_filled_level_eV": -2.85, "dipole_D": -2.9, "starts_tried": 6}, {"distance_Å": 2.0, "screening": 0.00564, "electrons": "5 σ", "spin": 1, "S²": 0.75, "highest_filled_level_eV": -2.92, "dipole_D": -2.54, "starts_tried": 6}, {"distance_Å": 2.2, "screening": 0.00494, "electrons": "5 σ", "spin": 1, "S²": 0.75, "highest_filled_level_eV": -2.98, "dipole_D": -2.15, "starts_tried": 6}, {"distance_Å": 2.4, "screening": 0.00422, "electrons": "5 σ", "spin": 1, "S²": 0.75, "highest_filled_level_eV": -3.04, "dipole_D": -1.73, "starts_tried": 6}, {"distance_Å": 2.6, "screening": 0.00345, "electrons": "5 σ", "spin": 1, "S²": 0.75, "highest_filled_level_eV": -3.09, "dipole_D": -1.33, "starts_tried": 6}, {"distance_Å": 2.8, "screening": 0.0027, "electrons": "5 σ", "spin": 1, "S²": 0.75, "highest_filled_level_eV": -3.14, "dipole_D": -1.01, "starts_tried": 6}, {"distance_Å": 3.0, "screening": 0.00205, "electrons": "5 σ", "spin": 1, "S²": 0.75, "highest_filled_level_eV": -3.17, "dipole_D": -0.76, "starts_tried": 6}]}, "convergence_with_the_basis": [{"distance_Å": 0.05, "r²SCAN_eV": {"double_zeta": 1367.7, "triple_zeta": 1367.5, "quadruple_zeta": 1367.5}, "triple_over_quadruple_in_%": 0.0}, {"distance_Å": 0.15, "r²SCAN_eV": {"double_zeta": 304.0, "triple_zeta": 303.6, "quadruple_zeta": 303.6}, "triple_over_quadruple_in_%": 0.0}, {"distance_Å": 0.5, "r²SCAN_eV": {"double_zeta": 36.87, "triple_zeta": 36.65, "quadruple_zeta": 36.63}, "triple_over_quadruple_in_%": 0.1}, {"distance_Å": 1.0, "r²SCAN_eV": {"double_zeta": 3.475, "triple_zeta": 3.457, "quadruple_zeta": 3.456}, "triple_over_quadruple_in_%": 0.0}], "against_VASP": {"about": "How close VASP's PAW files can come. These are other runs than those above: r²SCAN without spin and with Fermi smearing of 0.3 eV, for the pair and its atoms, so that both codes treat spin and occupations alike. The values are free energies. VASP had its PBE-made files, a cubic box of 11 Å and the stated cutoff. Its error is against PySCF with all electrons, and includes those of its frozen cores, its overlapping spheres, its cutoff and its box, and that of PySCF's basis. The box's reached 3.5% in tests with Cs, at 3 eV. VASP's error is given as a percentage only where the all-electron repulsion is over 3 eV. A null is a run that didn't converge or finish, as VASP's may not where its spheres overlap far.", "values": [{"distance_Å": 0.2, "all_electrons_eV": 196.3, "VASP_eV": {"He and Li at 400 eV": 93.92, "He and Li_sv at 500 eV": 126.1, "He_GW and Li_AE_GW at 900 eV": 269.5}, "error_in_%": {"He and Li at 400 eV": -52.2, "He and Li_sv at 500 eV": -35.7, "He_GW and Li_AE_GW at 900 eV": 37.3}}, {"distance_Å": 0.25, "all_electrons_eV": 137.8, "VASP_eV": {"He and Li at 400 eV": 68.01, "He and Li_sv at 500 eV": 52.68, "He_GW and Li_AE_GW at 900 eV": 186.4}, "error_in_%": {"He and Li at 400 eV": -50.6, "He and Li_sv at 500 eV": -61.8, "He_GW and Li_AE_GW at 900 eV": 35.3}}, {"distance_Å": 0.3, "all_electrons_eV": 101.7, "VASP_eV": {"He and Li at 400 eV": 51.81, "He and Li_sv at 500 eV": 13.74, "He_GW and Li_AE_GW at 900 eV": 133.0}, "error_in_%": {"He and Li at 400 eV": -49.1, "He and Li_sv at 500 eV": -86.5, "He_GW and Li_AE_GW at 900 eV": 30.8}}, {"distance_Å": 0.35, "all_electrons_eV": 77.46, "VASP_eV": {"He and Li at 400 eV": 40.99, "He and Li_sv at 500 eV": -2.713, "He_GW and Li_AE_GW at 900 eV": 97.5}, "error_in_%": {"He and Li at 400 eV": -47.1, "He and Li_sv at 500 eV": -103.5, "He_GW and Li_AE_GW at 900 eV": 25.9}}, {"distance_Å": 0.4, "all_electrons_eV": 59.99, "VASP_eV": {"He and Li at 400 eV": 33.34, "He and Li_sv at 500 eV": -3.499, "He_GW and Li_AE_GW at 900 eV": 72.89}, "error_in_%": {"He and Li at 400 eV": -44.4, "He and Li_sv at 500 eV": -105.8, "He_GW and Li_AE_GW at 900 eV": 21.5}}, {"distance_Å": 0.45, "all_electrons_eV": 46.86, "VASP_eV": {"He and Li at 400 eV": 27.64, "He and Li_sv at 500 eV": 5.669, "He_GW and Li_AE_GW at 900 eV": 55.03}, "error_in_%": {"He and Li at 400 eV": -41.0, "He and Li_sv at 500 eV": -87.9, "He_GW and Li_AE_GW at 900 eV": 17.4}}, {"distance_Å": 0.5, "all_electrons_eV": 36.76, "VASP_eV": {"He and Li at 400 eV": 23.17, "He and Li_sv at 500 eV": 19.81, "He_GW and Li_AE_GW at 900 eV": 41.73}, "error_in_%": {"He and Li at 400 eV": -37.0, "He and Li_sv at 500 eV": -46.1, "He_GW and Li_AE_GW at 900 eV": 13.5}}, {"distance_Å": 0.6, "all_electrons_eV": 22.71, "VASP_eV": {"He and Li at 400 eV": 16.5, "He and Li_sv at 500 eV": 22.17, "He_GW and Li_AE_GW at 900 eV": 24.32}, "error_in_%": {"He and Li at 400 eV": -27.4, "He and Li_sv at 500 eV": -2.4, "He_GW and Li_AE_GW at 900 eV": 7.1}}, {"distance_Å": 0.7, "all_electrons_eV": 14.07, "VASP_eV": {"He and Li at 400 eV": 11.67, "He and Li_sv at 500 eV": 16.41, "He_GW and Li_AE_GW at 900 eV": 14.54}, "error_in_%": {"He and Li at 400 eV": -17.1, "He and Li_sv at 500 eV": 16.6, "He_GW and Li_AE_GW at 900 eV": 3.3}}, {"distance_Å": 0.8, "all_electrons_eV": 8.749, "VASP_eV": {"He and Li at 400 eV": 8.1, "He and Li_sv at 500 eV": 10.4, "He_GW and Li_AE_GW at 900 eV": 8.92}, "error_in_%": {"He and Li at 400 eV": -7.4, "He and Li_sv at 500 eV": 18.9, "He_GW and Li_AE_GW at 900 eV": 2.0}}, {"distance_Å": 0.9, "all_electrons_eV": 5.47, "VASP_eV": {"He and Li at 400 eV": 5.476, "He and Li_sv at 500 eV": 6.276, "He_GW and Li_AE_GW at 900 eV": 5.566}, "error_in_%": {"He and Li at 400 eV": 0.1, "He and Li_sv at 500 eV": 14.7, "He_GW and Li_AE_GW at 900 eV": 1.8}}, {"distance_Å": 1.0, "all_electrons_eV": 3.454, "VASP_eV": {"He and Li at 400 eV": 3.612, "He and Li_sv at 500 eV": 3.755, "He_GW and Li_AE_GW at 900 eV": 3.513}, "error_in_%": {"He and Li at 400 eV": 4.6, "He and Li_sv at 500 eV": 8.7, "He_GW and Li_AE_GW at 900 eV": 1.7}}, {"distance_Å": 1.1, "all_electrons_eV": 2.22, "VASP_eV": {"He and Li at 400 eV": 2.35, "He and Li_sv at 500 eV": 2.315, "He_GW and Li_AE_GW at 900 eV": 2.251}}]}, "run_times": ["a free atom's levels in PySCF, in r²SCAN and then Hartree–Fock, to choose its frozen core, 2 runs (1 atoms): 2 to 3 s each on 16 vCPUs (AMD EPYC).", "all-electron runs of a free atom in PySCF: a search of its configurations in r²SCAN, and then LDA, PBE0, ωB97M-V, Hartree–Fock, MP2 and CCSD(T), 2 runs (1 atoms): 6 to 7 s each on 16 vCPUs (AMD EPYC).", "all-electron runs of the pair at each distance in PySCF: a search of its configurations in r²SCAN, and then LDA, PBE0, ωB97M-V, Hartree–Fock, MP2 and CCSD(T) (2 atoms): 86 s on 16 vCPUs (AMD EPYC).", "a search of the pair's configurations, in all-electron Hartree–Fock in PySCF (2 atoms): 8 s on 16 vCPUs (AMD EPYC).", "a wider search of the pair's configurations, in all-electron r²SCAN in PySCF (2 atoms): 21 s on 16 vCPUs (AMD EPYC).", "all-electron r²SCAN single points without spin in PySCF, of the pair and its atoms (2 atoms): 14 s on 16 vCPUs (AMD EPYC)."]}